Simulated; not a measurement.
{"fragment": "Hf(HF)(NH)F3", "formula": "HfH2NF4", "face": "HfN(100)", "about": "Part of a network of reactions for the thermal atomic layer deposition of HfN on itself. The slab was cut from the crystal at rev-vdW-DF2's lattice (a = 4.529 Å), and is 6.9 Å thick, with its lowest 50% of atoms held and Hf and N outermost. In rev-vdW-DF2 it had the lowest surface energy of 6 endings with the film's own formula, of 6 low-index faces that aren't polar, each in its smallest cell. In rev-vdW-DF2's tests of this slab with Cl, CO and an adatom, a finer k-mesh than the energies' moved an energy of adsorption by up to 0.02 eV (1.1%), a wider cell (where the site was the same) by 0.01 eV (0.6%), and more held layers by 0.07 eV (3.0%), where the percentages are of those energies' mean size. Its low work function can bring the program's warning of density in the vacuum, but 7.5 Å more vacuum moved the energies of NH₃, NH₂ and Br by at most 0.001 eV (0.1% of their binding). Vibrations are taken on a rigid slab, so by the reduced mass the stretch of a bond to one of its N, other than H's, can be a quarter or more too low.", "method": "Plane-wave PAW DFT. rev-vdW-DF2 made the structures and vibrations, from starts that learned potentials proposed, and r²SCAN+rVV10, optB88-vdW and RPBE are single points on those structures. optB88-vdW is close kin to rev-vdW-DF2, so their agreement shows little, and RPBE has no dispersion, so it binds large fragments too weakly. A star marks what is adsorbed. Each fragment is alone in its cell on a clean face, where a film that grows is crowded and rough. Energies are electronic, with no zero-point energy unless they say so. The slab is Hf40N40, with its lowest 40 atoms held, in a cell of 1.03 nm² by 25 Å, with a dipole correction. Its k-mesh is 2×2 shifted for structures and 3×3 for energies, which are extrapolated from a Gaussian smearing of 0.2 eV. Each energy had a search for lower electronic states. rev-vdW-DF2's also tested for a magnet, and the other methods have spin only where it found one. Free molecules and solids were relaxed in rev-vdW-DF2 too, in cells and meshes of their own, and each method has one cutoff for them and the slab. Atoms count as bonded within 1.22 times the sum of their covalent radii plus 0.1 Å, and hollows of different stacking aren't told apart. Wavenumbers are with the slab held still, so by the reduced mass the stretch of a bond to one of its atoms is too low, by up to about half where that atom is much the lighter.", "search": "The learned potential PET-MAD relaxed 112 starts, which were made by docking it at random sites. It then tried 96 changes to the lowest. Another learned potential relaxed 144 more starts. DFT relaxed 3 of the proposed structures.", "known_errors": ["Against 9 binding energies of H, O and small molecules on Ru, Rh and Ir, derived from measurements, the mean absolute error was 0.33 eV (29% of the mean size) in rev-vdW-DF2, 0.49 (43%) in r²SCAN+rVV10, 0.33 (29%) in optB88-vdW and 0.29 (25%) in RPBE. In rev-vdW-DF2, all of them were too strong. RPBE's error is mostly that of NH₃ and two alkanes, which it binds too weakly or not at all. In rev-vdW-DF2, 7 differences between them of over 0.2 eV (0.61 on average) were 25% off, and 100% had the right sign. So rev-vdW-DF2 missed our pass mark (0.2 eV and 25%, with differences under 50% off and 85% right in sign). Trends between faces are barely tested. No measured case had a halogen, a precursor or a large ligand, or was on Mo or a compound.", "In all 26 whole reactions that were checked against tabulated enthalpies (of metal halides, carbonyls and RuO₄), all four methods put the way from the gaseous precursor to the film too far uphill, by a mean 1.6 to 1.9 eV a molecule (47% to 57% of the mean size). Their spread doesn't show this error, and how it's shared among the steps is unknown.", "A random 75 early fragments were searched again, about three times as hard and from another seed. In rev-vdW-DF2 that found a state over 0.1 eV lower (3% of a mean formation energy) in 6 of them, by at most 0.8 eV. The larger ones among them had had about 50 to 65 starts on PET-MAD, where later ones have 112."], "first_starts_that_became_something_else_on_PET-MAD": {"Hf(NH)F4* + H*": 39, "Hf(NH2)F4*": 31, "Hf(NH)F3* + HF*": 2}, "formation_energy_eV": {"reaction": "Hf(solid) + 4 HF(g) + NH3(g) → Hf(HF)(NH)F3* + 2.5 H2(g)", "rev-vdW-DF2": -9.59, "r²SCAN+rVV10": -10.63, "optB88-vdW": -10.16, "RPBE": -7.94, "range": "2.69 eV, 28% of their mean size (1.04 eV without RPBE)", "signs": "agree"}, "in_rev-vdW-DF2": {"bonded": "Hf to 4 Hf and 1 N; F to 1 Hf (×3); N to 1 Hf", "bonds_to_the_slab_Å": {"Hf1–N(s)": [2.08], "Hf1–Hf(s)": [3.07, 3.24, 3.25, 3.37], "F4–Hf(s)": [2.22], "F5–Hf(s)": [2.21], "F6–Hf(s)": [2.21], "N7–Hf(s)": [2.2]}, "own_bonds_Å": {"Hf1–F2": 2.31, "F2–H3": 1.0, "Hf1–F4": 2.37, "Hf1–F5": 2.09, "Hf1–F6": 2.09, "Hf1–N7": 1.94, "N7–H8": 1.02}, "bader_charge_e": -1.06, "bader_charges_e": {"Hf1": 2.4, "F2": -0.73, "H3": 0.72, "F4": -0.8, "F5": -0.77, "F6": -0.77, "N7": -1.46, "H8": 0.36}, "work_function_eV": {"clean": 2.87, "with_it": 3.17}, "d_band_centre_of_the_bonded_atoms_when_clean_eV": 1.44, "largest_move_of_a_slab_atom_Å": 0.2, "wavenumbers_cm-1": "70 85 92 123 129 162 164 182 200 230 286 288 303 388 403 415 419 430 582 700 818 1032 2746 3461", "poses_and_their_eV_above_it_on_the_structures_mesh": [["Hf to 4 Hf and 1 N; F to 1 Hf (×3); N to 1 Hf", 0.0], ["Hf to 4 Hf and 1 N; F to 1 Hf (×3); N to 1 Hf", 0.13]], "structure_Å": "Hf1 0.00 0.00 2.17; F2 1.06 -0.53 4.16; H3 1.77 -0.88 3.55; F4 2.12 -1.06 2.15; F5 -0.66 -1.98 2.14; F6 1.18 1.72 2.14; N7 -1.73 0.86 2.21; H8 -2.50 1.24 2.77; Hf(s) -1.96 0.98 0.03; Hf(s) -0.89 -2.18 -0.06; Hf(s) 2.26 -1.13 -0.06; Hf(s) 1.21 2.02 -0.06; N(s) 0.14 -0.07 0.10"}, "run_times": ["a search for a fragment's poses with the learned potential PET-MAD (88 atoms): 789 s on 16 vCPUs (AMD EPYC).", "relaxations with a learned potential, and not DFT (88 atoms): 19 s on one shared H100.", "rev-vdW-DF2 relaxation of a slab, 4 runs (80 to 88 atoms): 41 to 352 s each on 16 vCPUs (AMD EPYC, Intel Xeon).", "rev-vdW-DF2 single point on a slab, with a search for lower electronic states, 3 runs (80 to 88 atoms): 50 to 641 s each on 16 vCPUs (AMD EPYC, Intel Xeon).", "r²SCAN+rVV10 single point on a slab, with a search for lower electronic states, 2 runs (80 to 88 atoms): 185 to 301 s each on 16 vCPUs (AMD EPYC, Intel Xeon).", "optB88-vdW single point on a slab, with a search for lower electronic states, 2 runs (80 to 88 atoms): 68 to 82 s each on 16 vCPUs (AMD EPYC).", "RPBE single point on a slab, with a search for lower electronic states, 2 runs (80 to 88 atoms): 60 to 70 s each on 16 vCPUs (AMD EPYC).", "rev-vdW-DF2 force constants of an adsorbate by finite differences in the DFT code, 2 runs (88 atoms): 455 to 1,031 s each on 16 vCPUs (AMD EPYC, Intel Xeon)."]}